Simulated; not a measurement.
{"formula": "Ca3Y4Se8", "space_group": "C2/m", "property": "relaxed structure and formation energy", "method": {"name": "r²SCAN+rVV10", "program": "dft"}, "notes": ["A learned potential took the relaxation's first steps, and DFT finished it. No distortion of lower symmetry was looked for, except any that an order of spins or orbitals brings, so the crystal may be unstable against one.", "The hull is built from a list of measured and predicted phases of these elements, in the same method. Most of those were relaxed by a learned potential and then loosely by DFT, which in a few left the potential's cell as it was.", "In our tests the cohesive energies of 22 transition metals missed by 0.4 eV per atom on average, and a compound carries its elements' errors in proportion.", "The states at the Fermi level are averaged over about 0.1 eV.", "A label such as Ca1 counts that element's sites, in the structure's order.", "The formation energy is relative to fcc Ca, hcp Y (ferromagnetic in r²SCAN+rVV10, unlike the real metal; the moments lower that metal by about 40 meV per Y atom) and trigonal Se.", "Our list of phases has no other structure of this formula, so none was compared."], "values": {"formation_energy_eV_per_atom": -2.216, "energy_above_hull_meV_per_atom": 21, "cohesive_energy_eV_per_atom": 5.26, "band_gap_eV": 0.0, "states_at_fermi_level_per_eV_per_atom": 0.24, "unenhanced_sommerfeld_coefficient_mJ_per_K2_per_mol_of_atoms": 0.57, "density_g_per_cm3": 4.75, "volume_Å3_per_atom": 25.82, "magnetic_order": "none", "dimensions_of_bonding": 3, "is_polar": false, "nearest_neighbours_Å": {"Y–Se": 2.85, "Ca–Se": 2.89}, "neighbours": {"Ca1 and Ca2": "6 Se at 2.89 to 2.92 Å [CaSe₆ octahedron]", "Y1, Y2 and Y3": "6 Se at 2.85 to 2.90 Å [YSe₆ octahedron]", "Se1": "3 Y (1 at 2.88 and 2 at 2.90 Å) and 3 Ca (2 at 2.89 and 1 at 2.91 Å)", "Se2": "3 Y (1 at 2.88 and 2 at 2.89 Å) and 2 Ca at 2.90 Å", "Se3": "4 Y (1 at 2.88 and 3 at 2.89 Å) and 1 Ca at 2.92 Å", "Se4": "2 Y at 2.85 and 2.86 Å and 3 Ca (2 at 2.89 and 1 at 2.92 Å)"}, "lowest_mixture_of_other_formulas": [{"formula": "CaSe", "space_group": "Fm-3m", "share_of_atoms": 0.4, "formation_energy_eV_per_atom": -2.337, "structure_is_from": "the Materials Project"}, {"formula": "Y5Se6", "space_group": "C2/m", "share_of_atoms": 0.367, "formation_energy_eV_per_atom": -2.163, "structure_is_from": "Alexandria"}, {"formula": "Y3Se4", "space_group": "C2/m", "share_of_atoms": 0.233, "formation_energy_eV_per_atom": -2.182, "structure_is_by_analogy": true}], "energy_above_that_mixture_meV_per_atom": 21}, "structure": {"cell": {"a": 11.541, "b": 11.572, "c": 8.157, "beta": 134.68}, "sites": [["Ca", "2a", 0, 0, 0], ["Ca", "4e", 0.25, 0.25, 0], ["Y", "2b", 0, 0.5, 0], ["Y", "2d", 0, 0.5, 0.5], ["Y", "4f", 0.25, 0.25, 0.5], ["Se", "4g", 0, 0.2513, 0], ["Se", "4h", 0, 0.2511, 0.5], ["Se", "4i", 0.2511, 0, 0.5036], ["Se", "4i", 0.2566, 0, 0.0072]], "relaxed_in": "r²SCAN+rVV10", "before_relaxation": {"source": "a calculated one from the Alexandria database", "space_group": "C2/m", "cell": {"a": 11.635, "b": 11.673, "c": 8.221, "beta": 134.58}, "sites": [["Ca", "2a", 0, 0, 0], ["Ca", "4e", 0.25, 0.25, 0], ["Y", "2b", 0, 0.5, 0], ["Y", "2d", 0, 0.5, 0.5], ["Y", "4f", 0.25, 0.25, 0.5], ["Se", "4g", 0, 0.2514, 0], ["Se", "4h", 0, 0.2515, 0.5], ["Se", "4i", 0.2517, 0, 0.5042], ["Se", "4i", 0.2577, 0, 0.0086]]}}, "notes_on_the_results": {"notes": ["Through its 6 Se, Ca1 shares edges with 4 Ca and 6 Y, and corners with 6 Y. Through its 6 Se, Ca2 shares edges with 2 Ca and 8 Y, and corners with 6 Ca (Ca–Se–Ca 178 to 180°). Through its 6 Se, Y1 shares edges with 4 Ca and 6 Y, and corners with 6 Ca. Through its 6 Se, Y2 shares edges with 6 Ca and 6 Y. Through its 6 Se, Y3 shares edges with 6 Ca and 4 Y, and corners with 6 Y (Y–Se–Y 179 to 180°).", "No lower state came from starting with parallel spins.", "Its electrons could fill whole bands, but these overlap the next by at least 1.29 eV."], "on_the_method": {"known_error": "On compounds with a large volume per atom in our tests, it missed measured formation enthalpies by 0.06 eV per atom and volumes by 1.7% on average. Its competing phases and elements may have used any of our builds. Put on one zero, their energies agreed within 0.13 meV per atom in nine of ten, but about one magnetic run in fifty ended in another state."}}, "run_times": {"relaxation_and_ground_state": ["The learned potential PET-MAD, first guess at the structure, which DFT may not use (15 atoms): 10 s on 4 vCPUs (Intel Xeon).", "r²SCAN+rVV10 single point (15 atoms, 3×3×3 k-mesh, spin-polarised): 36 s on 4 vCPUs (Intel Xeon).", "r²SCAN+rVV10 single point, 4 runs (15 atoms): from 12 s (6×6×6 k-mesh) to 30 s (96 k-points, spin-polarised, light settings) on 16 vCPUs, summing to 72 s.", "r²SCAN+rVV10 relaxation (15 atoms, 5×5×5 k-mesh, 6 steps): 33 s on 16 vCPUs (Intel Xeon).", "r²SCAN+rVV10 single point with band energies (15 atoms, 5×5×5 k-mesh, bands at 150 k-points): 38 s on 16 vCPUs (AMD EPYC).", "Together these used 41 vCPU-minutes."]}}